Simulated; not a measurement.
{"material": "amorphous SiO₂/largely crystalline HfO₂ with an oxide layer of Dy, at 3.6×10¹⁴ cations/cm²", "family": "thinner and thicker dipole layers between amorphous silica and largely crystalline hafnia", "design": {"dopant": "Dy", "codopant": null, "share": 50, "cations": 4}, "added_cations_1e14_per_cm2": {"Dy": 3.63}, "method": "Learned potentials made this structure. NEP89 quenched the two films, and PET-MAD relaxed them, and then, with every mass set to 25 u, melted the middle of the stack at 5000 K, held it at 3200 K for 4.5 ps, cooled it to 1400 K in 9 ps and then to 100 K, and relaxed it. r²SCAN in our DFT code at 500 eV (PAW, Γ point, dipole correction) then relaxed it for up to 12 steps, towards 0.12 eV/Å. Atoms tagged 0 stayed where the potentials put them, and those tagged 2 moved as one body. The undoped stacks' and crystalline oxides' values were calculated beforehand in our DFT code, with the same PAW files. A threshold shift is the vacuum step of a blank, which is the same stack with a layer of HfO₂, less this stack's. The learned potential is poor for open 4f shells, so it melted Y in place of Dy, and only the DFT relaxation tells the two apart. There Dy is trivalent, with its 4f electrons held in the core, so their levels are left out of the gap. The blank's layer has as many cations as this one. What HSE06 adds to the blank is taken from a blank with eight. No cell was tested for whether bonds still join the silica to the hafnia.", "check_against_measurements": "At this dose the method failed its check. With La, Al and Y, mean shifts from the blank were 0.165 V off, where predicting no shift gives 0.166, though the three came out in the measured order. From the stack with no layer, which wasn't the check's zero, they were 0.05 V off. The measured values were interpolated or scaled from other doses, and the other elements and quantities are unchecked at this one. Measured with Dy alone, in other stacks: about −0.25 V from a 1 nm cap, of which an unknown share reached the interface (Van Elshocht et al., Journal of Vacuum Science and Technology B 27, 209, 2009).", "limits": "There is no silicon channel, gate metal or fixed charge, and the layer was put at the interface by hand. The potentials have no explicit long-range electrostatics. PET-MAD's energies favour large dipoles more than r²SCAN's do, so it probably exaggerates differences between layers. The slab's free faces can set its gap. The melt's height is fixed by an assumed volume for each oxide, which the added thickness mostly repeats.", "note": "This is one small glass. Its step scatters from glass to glass by 0.6 to 1.2 V, depending on the layer, so only the mean of many is a prediction. A state's shares are as our DFT code divides it among the atoms, and another division would give other shares.", "caution": "Some of these results are doubtful; see the notes after them.", "zero_of_the_shifts": "The blank only adds HfO₂ to HfO₂, which should shift nothing, yet its vacuum step lies 0.21 ± 0.05 V from that of the stack with no layer, for an unknown cause. So the zero of these shifts is unsure by about that much, and those from the blank were mostly more negative than the measured ones. This layer's mean shift is negative from the blank and positive from the stack with no layer, so the calculation doesn't show which way it moves a threshold.", "threshold_shift_of_all_cells_V": {"mean": -0.096, "standard_error": 0.072, "cells": 127, "mean_from_the_stack_with_no_layer": 0.116}, "r2SCAN": {"vacuum_step_hafnia_less_silica_eV": -1.505, "slab_gap_eV": 4.289, "highest_filled_state_shares": {"Si": 0.03, "O": 0.95, "Hf": 0.01, "Dy": 0.01}, "lowest_empty_state_shares": {"Si": 0.0, "O": 0.4, "Hf": 0.59, "Dy": 0.0}, "threshold_shift_V": -0.026, "largest_force_left_eV_per_angstrom": 0.114, "dopants": {"Dy": {"effective_coordination_number": 5.37, "oxygen_bond_angstrom": 2.253, "share_of_its_oxygens_on_Si": 0.24, "share_of_its_oxygens_on_Hf": 0.71}}, "Si_O_Si_bridges": 45, "oxygens_on_one_Si": 6, "O_O_bonds": 0}, "structure_from_the_learned_potentials": {"cell_angstrom": [10.5, 10.5, 28.0], "elements": "Si O O Si O O O O O O O O O O Si O O O O Si O Si O Si O O O Si O O Si O Si Si O O O O O Si O O Si Si Si Si Si O O O O O O Si Si O O O Si Si Si Si O O O O O O Si Si O O O O Hf O O Hf Hf O O Hf O O O O O Hf Hf O O Hf Hf O O Hf O O O O O Hf O O O Hf Hf Hf O O Hf O O O Hf O O O O O O O O Hf O Hf Hf Hf Hf O O O O O O O O Hf Hf Hf Hf O O O O O Dy Dy Dy O O O Dy O", "tags": "1001111100110100100000001010110110011001000101000001100100111100111110012212212222211111122211212111212122211212122211221122112121112212122211111111111111", "positions_angstrom": [[5.533, 5.026, 9.963], [6.033, 1.217, 6.384], [3.886, 8.082, 8.699], [3.2, 4.118, 11.569], [2.866, 0.424, 12.917], [6.14, 3.624, 14.559], [9.948, 0.415, 10.091], [6.875, 4.188, 10.537], [4.447, 2.524, 8.11], [1.002, 2.716, 5.347], [3.713, 5.181, 12.639], [9.23, 10.442, 12.75], [8.086, 0.843, 8.069], [1.661, 7.918, 9.95], [3.244, 1.565, 8.64], [6.092, 9.52, 7.916], [1.615, 4.155, 11.227], [9.304, 9.105, 8.118], [6.905, 5.936, 6.112], [1.547, 9.244, 5.95], [5.449, 5.414, 8.362], [9.769, 4.477, 8.579], [0.288, 3.91, 7.479], [2.596, 6.413, 6.073], [7.066, 0.672, 14.346], [10.462, 9.365, 5.671], [7.655, 9.915, 10.193], [6.982, 0.121, 7.086], [0.836, 6.458, 11.954], [4.169, 4.17, 10.268], [2.14, 1.703, 5.961], [8.6, 2.179, 11.624], [4.595, 6.54, 12.356], [4.805, 9.402, 8.887], [7.857, 9.764, 6.017], [9.026, 3.317, 9.383], [3.364, 7.6, 12.054], [8.753, 5.523, 7.889], [1.642, 5.239, 5.475], [2.365, 1.453, 11.774], [5.622, 3.816, 6.211], [9.032, 7.354, 6.054], [8.516, 5.862, 6.325], [7.787, 9.998, 13.586], [4.952, 2.414, 6.559], [9.76, 1.009, 11.608], [9.152, 8.893, 6.483], [4.192, 6.049, 6.054], [2.104, 0.169, 5.409], [2.278, 7.878, 5.368], [9.487, 4.816, 5.464], [3.329, 2.689, 12.304], [2.667, 1.54, 10.17], [5.515, 5.344, 6.726], [2.284, 7.912, 8.451], [5.163, 9.403, 10.44], [2.138, 6.531, 7.628], [2.01, 1.713, 7.598], [8.789, 10.303, 9.126], [1.811, 7.744, 11.567], [0.343, 5.16, 11.155], [8.367, 3.582, 10.842], [3.814, 0.082, 8.477], [1.738, 9.137, 7.554], [0.107, 5.423, 9.591], [8.458, 8.819, 14.473], [5.427, 6.324, 10.938], [5.942, 1.13, 11.599], [6.378, 10.154, 11.189], [0.465, 4.179, 5.889], [3.65, 2.209, 5.612], [5.614, 6.648, 13.59], [7.318, 10.108, 22.587], [2.071, 3.097, 22.604], [7.491, 8.347, 18.546], [2.071, 10.101, 22.592], [4.514, 6.594, 22.653], [2.249, 8.281, 18.526], [5.943, 3.097, 21.113], [9.758, 3.101, 22.65], [7.318, 3.104, 22.58], [0.698, 10.102, 21.12], [9.76, 6.604, 22.644], [3.641, 2.277, 15.118], [3.484, 10.212, 18.453], [0.949, 10.209, 18.95], [5.801, 1.218, 16.954], [10.166, 3.202, 17.376], [10.353, 6.433, 16.991], [2.07, 6.604, 22.603], [4.514, 3.092, 22.648], [0.7, 3.103, 21.129], [2.42, 4.825, 18.498], [0.987, 3.058, 18.982], [10.083, 4.852, 20.835], [4.833, 6.642, 17.493], [2.107, 8.349, 20.641], [0.715, 8.342, 17.172], [6.239, 6.562, 19.03], [9.317, 1.486, 16.85], [7.355, 8.351, 20.636], [10.389, 8.617, 14.029], [10.081, 8.353, 20.829], [0.981, 6.527, 18.907], [2.11, 4.854, 20.648], [8.613, 8.352, 22.218], [3.362, 1.344, 22.226], [10.48, 10.298, 17.119], [3.488, 6.576, 19.006], [7.356, 4.859, 20.632], [2.429, 1.412, 18.623], [4.514, 10.094, 22.651], [8.75, 9.769, 18.019], [9.76, 10.102, 22.644], [8.61, 1.352, 22.215], [7.354, 1.352, 20.629], [1.041, 8.861, 12.417], [8.822, 3.286, 18.782], [10.082, 1.355, 20.831], [4.827, 1.345, 20.829], [6.213, 9.983, 18.982], [8.727, 6.757, 18.185], [4.832, 4.848, 20.838], [3.362, 8.344, 22.226], [6.252, 3.329, 18.75], [7.562, 4.87, 18.417], [8.61, 4.852, 22.218], [4.979, 9.9, 17.101], [5.944, 10.098, 21.118], [3.506, 3.027, 18.406], [1.487, 1.322, 16.823], [6.219, 8.249, 16.964], [2.106, 1.356, 20.641], [4.83, 8.346, 20.835], [1.021, 4.767, 16.995], [7.32, 6.603, 22.597], [0.741, 1.566, 12.007], [0.701, 6.602, 21.126], [5.949, 6.598, 21.123], [3.366, 4.845, 22.231], [2.545, 0.684, 14.911], [0.666, 10.058, 15.128], [6.321, 5.302, 16.756], [3.607, 8.155, 17.032], [6.797, 9.295, 12.506], [4.047, 10.125, 15.347], [5.387, 1.801, 13.6], [7.02, 5.463, 14.715], [4.971, 3.297, 16.62], [3.694, 5.12, 16.909], [10.352, 6.941, 15.05], [8.954, 4.725, 16.646], [7.501, 1.36, 18.342], [9.366, 4.624, 11.684]]}, "structure_after_r2SCAN": {"cell_angstrom": [10.5, 10.5, 28.0], "elements": "Si O O Si O O O O O O O O O O Si O O O O Si O Si O Si O O O Si O O Si O Si Si O O O O O Si O O Si Si Si Si Si O O O O O O Si Si O O O Si Si Si Si O O O O O O Si Si O O O O Hf O O Hf Hf O O Hf O O O O O Hf Hf O O Hf Hf O O Hf O O O O O Hf O O O Hf Hf Hf O O Hf O O O Hf O O O O O O O O Hf O Hf Hf Hf Hf O O O O O O O O Hf Hf Hf Hf O O O O O Dy Dy Dy O O O Dy O", "tags": "1001111100110100100000001010110110011001000101000001100100111100111110012212212222211111122211212111212122211212122211221122112121112212122211111111111111", "positions_angstrom": [[5.492, 5.068, 9.962], [6.033, 1.217, 6.384], [3.886, 8.082, 8.699], [3.159, 4.22, 11.583], [2.83, 0.493, 12.798], [6.124, 3.696, 14.373], [9.948, 0.488, 10.046], [6.824, 4.225, 10.553], [4.447, 2.524, 8.11], [1.002, 2.716, 5.347], [3.708, 5.27, 12.643], [9.248, 10.49, 12.67], [8.086, 0.843, 8.069], [1.623, 7.913, 9.912], [3.244, 1.565, 8.64], [6.092, 9.52, 7.916], [1.567, 4.287, 11.297], [9.304, 9.105, 8.118], [6.905, 5.936, 6.112], [1.547, 9.244, 5.95], [5.449, 5.414, 8.362], [9.769, 4.477, 8.579], [0.288, 3.91, 7.479], [2.596, 6.413, 6.073], [7.183, 0.866, 14.289], [10.462, 9.365, 5.671], [7.684, 9.922, 10.216], [6.982, 0.121, 7.086], [0.732, 6.6, 11.937], [4.103, 4.258, 10.262], [2.14, 1.703, 5.961], [8.574, 2.238, 11.62], [4.578, 6.626, 12.325], [4.805, 9.402, 8.887], [7.857, 9.764, 6.017], [8.994, 3.346, 9.391], [3.322, 7.66, 12.02], [8.753, 5.523, 7.889], [1.642, 5.239, 5.475], [2.324, 1.556, 11.711], [5.622, 3.816, 6.211], [9.032, 7.354, 6.054], [8.516, 5.862, 6.325], [7.826, 10.128, 13.582], [4.952, 2.414, 6.559], [9.752, 1.095, 11.55], [9.152, 8.893, 6.483], [4.192, 6.049, 6.054], [2.104, 0.169, 5.409], [2.278, 7.878, 5.368], [9.487, 4.816, 5.464], [3.282, 2.775, 12.265], [2.629, 1.608, 10.13], [5.515, 5.344, 6.726], [2.284, 7.912, 8.451], [5.196, 9.402, 10.436], [2.138, 6.531, 7.628], [2.01, 1.713, 7.598], [8.792, 10.31, 9.121], [1.781, 7.822, 11.519], [0.282, 5.261, 11.171], [8.321, 3.637, 10.837], [3.814, 0.082, 8.477], [1.738, 9.137, 7.554], [0.087, 5.437, 9.592], [8.534, 9.038, 14.541], [5.395, 6.388, 10.902], [5.93, 1.152, 11.582], [6.39, 10.182, 11.191], [0.465, 4.179, 5.889], [3.65, 2.209, 5.612], [5.631, 6.755, 13.523], [7.272, 10.387, 22.266], [2.025, 3.376, 22.284], [7.432, 8.602, 18.236], [2.025, 10.381, 22.272], [4.468, 6.873, 22.333], [2.189, 8.562, 18.197], [5.897, 3.376, 20.792], [9.712, 3.38, 22.33], [7.272, 3.384, 22.26], [0.652, 10.382, 20.8], [9.714, 6.883, 22.324], [3.522, 2.511, 14.975], [3.402, 10.512, 18.106], [0.883, 10.482, 18.631], [5.747, 1.504, 16.66], [10.105, 3.442, 17.046], [10.286, 6.665, 16.711], [2.024, 6.883, 22.282], [4.468, 3.371, 22.328], [0.654, 3.382, 20.809], [2.363, 5.108, 18.184], [0.913, 3.327, 18.671], [10.037, 5.131, 20.514], [4.767, 6.927, 17.136], [2.061, 8.629, 20.32], [0.623, 8.58, 16.886], [6.16, 6.833, 18.705], [9.221, 1.735, 16.554], [7.309, 8.63, 20.315], [10.408, 8.796, 13.858], [10.035, 8.632, 20.508], [0.929, 6.788, 18.597], [2.064, 5.134, 20.327], [8.567, 8.631, 21.897], [3.316, 1.624, 21.905], [10.378, 10.55, 16.835], [3.432, 6.884, 18.658], [7.31, 5.139, 20.311], [2.346, 1.711, 18.307], [4.468, 10.374, 22.33], [8.685, 10.042, 17.779], [9.714, 10.381, 22.323], [8.564, 1.631, 21.894], [7.308, 1.632, 20.308], [1.06, 9.032, 12.259], [8.771, 3.566, 18.456], [10.036, 1.634, 20.51], [4.781, 1.624, 20.509], [6.152, 10.256, 18.666], [8.651, 6.998, 17.888], [4.786, 5.127, 20.517], [3.316, 8.623, 21.906], [6.19, 3.594, 18.461], [7.493, 5.131, 18.119], [8.564, 5.131, 21.897], [4.954, 10.174, 16.835], [5.898, 10.377, 20.798], [3.442, 3.312, 18.136], [1.343, 1.629, 16.538], [6.169, 8.523, 16.663], [2.06, 1.636, 20.32], [4.784, 8.625, 20.515], [0.952, 5.014, 16.698], [7.274, 6.882, 22.276], [0.704, 1.698, 11.963], [0.655, 6.882, 20.805], [5.903, 6.877, 20.803], [3.32, 5.124, 21.91], [2.519, 0.877, 14.744], [0.706, 10.246, 14.917], [6.257, 5.536, 16.464], [3.536, 8.464, 16.691], [6.821, 9.378, 12.548], [4.189, 10.469, 15.008], [5.362, 1.772, 13.609], [7.107, 5.49, 14.495], [4.9, 3.575, 16.371], [3.618, 5.4, 16.6], [10.362, 7.073, 14.77], [8.869, 4.966, 16.288], [7.45, 1.632, 18.034], [9.3, 4.704, 11.683]]}, "notes_on_the_results": {"known_limit": "Where our DFT code holds a lanthanide's 4f shell in the core, it uses pslibrary's PAW files with an added f projector. That projector was set by agreement with VASP, so a repeat in VASP isn't wholly independent. "}, "run_times": ["melt and quench of 2 cells with the learned potential PET-MAD, 64 runs (154 atoms): 2,453 to 8,651 s each on 4 vCPUs (AMD EPYC, Intel Xeon).", "r²SCAN relaxation in our DFT code, 128 runs (154 atoms): 119 to 1,497 s each on 16 vCPUs (AMD EPYC, Intel Xeon).", "HSE06 single point in our DFT code, 4 runs (154 atoms): 420 to 805 s each on 16 vCPUs (AMD EPYC, Intel Xeon)."]}